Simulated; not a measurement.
{"formula": "AgVCl6", "space_group": "R-3", "property": "electric field gradients and quadrupole couplings", "method": {"name": "r²SCAN", "program": "dft", "known_error": "In our tests on 74 crystals, 83 quadrupole couplings of various elements lay typically 10% from the measured ones, and within 25% four times in five, though small ones can be far off."}, "notes": ["The gradients are for atoms at rest. Vzz is the tensor's principal value of largest size. A coupling is the size of eQVzz/h, for the isotope's tabulated quadrupole moment Q (Stone, IAEA, INDC(NDS)-0833, 2021).", "The remaining notes are on the crystal's structure and ground state.", "r²SCAN puts Cu's and Ag's filled d levels too high, so such a compound's gap is typically 1 to 2 eV too narrow, and can close."], "values": {"sites": {"Ag": {"Vzz_1e21_V_per_m2": -0.61, "asymmetry": 0.0}, "V": {"Vzz_1e21_V_per_m2": 0.79, "asymmetry": 0.0, "isotope": "51V", "quadrupole_coupling_size_MHz": 0.995, "highest_NQR_line_MHz": 0.213}, "Cl": {"Vzz_1e21_V_per_m2": 12.3, "asymmetry": 0.32, "Vzz_axis": "at 13° to its shortest bond (to V)", "isotope": "35Cl", "quadrupole_coupling_size_MHz": 24.4, "highest_NQR_line_MHz": 12.4}}}, "structure": {"cell": {"a": 6.121, "c": 16.85}, "sites": [["Ag", "3a", 0, 0, 0], ["V", "3b", 0, 0, 0.5], ["Cl", "18f", 0.016, 0.3118, 0.4227]], "relaxed_in": "r²SCAN", "starting_structure": "a calculated one from the Alexandria database"}, "ground_state": {"method": "r²SCAN", "program": "dft", "energy_above_hull_meV_per_atom": 30, "magnetic_order": "none"}, "notes_on_the_results": {"notes": ["By Löwdin's projections, Cl's p orbital along the axis of Vzz holds 1.66 electrons, and the two across it 1.84 each on average. These counts move charge from anions to cations, so they compare only between sites with like neighbours, and to about 0.03 electron. In our tests an imbalance of under 0.2 electron followed the gradient poorly."]}, "run_times": {"this_property": ["r²SCAN single point with electric field gradients (8 atoms, 6×6×6 k-mesh): 16 s on 4 vCPUs (Intel Xeon).", "r²SCAN single point (8 atoms, 6×6×6 k-mesh): 19 s on 4 vCPUs (Intel Xeon).", "Together these used 2.3 vCPU-minutes."]}}